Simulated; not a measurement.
{"formula": "SrIn7Sn4", "space_group": "P-1", "property": "Mössbauer parameters", "of": {"nucleus": "119Sn"}, "method": {"name": "r²SCAN", "program": "dft", "known_error": "In our tests its isomer shifts missed 27 measured ones by 0.12 mm/s on average, and its splittings were typically a quarter off, and too large for tin(II)."}, "notes": ["The parameters are for atoms at rest. Velocities are for the γ ray of 23.87 keV. The splitting has the sign of eQVzz, for the excited level's tabulated quadrupole moment Q of −132 mb (Stone, IAEA, INDC(NDS)-0833, 2021). A site's number counts its element's sites in the structure's order.", "The isomer shift is against CaSnO₃ or SnO₂, from the density at the nucleus by a straight line that is fitted to the measured shifts of 27 sites. How well it ranks similar crystals hasn't been tested.", "Spin–orbit coupling is left out, which can move the gradients at and beside In and Sn. In our tests it moved some heavy elements' by next to nothing, and Bi's in Bi₂Se₃ by over half.", "The remaining notes are on the crystal's structure and ground state.", "r²SCAN puts grey tin, the reference for Sn, about 0.1 eV per atom too far below white tin, the metal (against the real difference in Mehl et al., arXiv:2010.07168). So a metal's formation energy can be about 0.1 eV too high for each Sn atom, as our fit to measured intermetallics also finds, with a wide scatter. That changes its energy above the hull only where elemental Sn is a competing phase."], "caution": "The crystal's structure or ground state is in some doubt; see the notes after the results.", "structure": {"cell": {"a": 7.004, "b": 7.427, "c": 7.09, "alpha": 78.43, "beta": 73.27, "gamma": 77.33}, "sites": [["Sr", "1a", 0, 0, 0], ["In", "1c", 0, 0.5, 0], ["In", "2i", 0.1401, 0.154, 0.4608], ["In", "2i", 0.2561, 0.5778, 0.2547], ["In", "2i", 0.346, 0.2957, 0.6974], ["Sn", "2i", 0.2744, 0.7324, 0.6312], ["Sn", "2i", 0.4674, 0.1793, 0.0915]], "relaxed_in": "r²SCAN", "starting_structure": "a calculated one from the Alexandria database"}, "values": {"sites": {"Sn1": {"isomer_shift_mm_per_s": 2.44, "quadrupole_splitting_mm_per_s": -0.79, "Vzz_1e21_V_per_m2": 8.64, "asymmetry": 0.79, "Vzz_axis": "at 85° to its shortest bond (to In)"}, "Sn2": {"isomer_shift_mm_per_s": 2.46, "quadrupole_splitting_mm_per_s": 0.85, "Vzz_1e21_V_per_m2": -10.3, "asymmetry": 0.12, "Vzz_axis": "at 15° to its shortest bond (to In)"}}, "mean_isomer_shift_mm_per_s": 2.45}, "ground_state": {"method": "r²SCAN", "program": "dft", "energy_above_hull_meV_per_atom": 64, "magnetic_order": "none"}, "notes_on_the_results": {"notes": ["By Löwdin's projections, Sn1's valence shell holds 1.44 s and 2.52 p electrons, of which the p orbital along the axis of Vzz holds 0.78 electrons, and the two across it 0.87 each on average; Sn2's valence shell holds 1.46 s and 2.52 p electrons, of which the p orbital along the axis of Vzz holds 0.92 electrons, and the two across it 0.80 each on average. These counts move charge from anions to cations, so they compare only between sites with like neighbours, and to about 0.03 electron. In our tests an imbalance of under 0.2 electron followed the gradient poorly. In a few test crystals an s electron was worth about +3.6 mm/s of shift, and a p electron −0.4.", "The remaining notes are on the crystal's structure and ground state.", "The crystal's relaxation moved far from the starting structure."]}, "run_times": {"this_property": ["r²SCAN single point with electric field gradients, 2 runs (12 atoms): 24 s (288 k-points) and 48 s (616 k-points) on 16 vCPUs (AMD EPYC).", "r²SCAN single point (12 atoms, 288 k-points): 37 s on 16 vCPUs (AMD EPYC).", "Together these used 29 vCPU-minutes."]}}